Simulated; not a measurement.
{"formula": "RbNd2CuS4", "space_group": "Cmcm", "property": "Raman spectrum", "method": {"name": "harmonic modes at Γ, from force constants, Born charges and Raman tensors by perturbation theory in r²SCAN, with Placzek's formula for a powder's areas at 532 nm and 300 K, off resonance", "program": "Our DFT code, with our own scripts for the modes, their symmetries and their areas", "known_error": "In our tests on 40 insulators, half of 110 measured Raman lines were met within 1.4%, and nine in ten within 7%; the line of largest area was the one that is measured strongest in 8 of 10 crystals (whose spectra we took from memory), and no efficiency was set against a measured one."}, "notes": ["Strongest means of largest area. Widths aren't calculated, and a narrow line may stand taller.", "Only a few kinds of bond are examined in naming a mode's motion, so it may also stretch others.", "Our tests of these vibrations against measurement had no crystal with a partly filled 4f shell in the core.", "The remaining notes are on the crystal's structure and ground state.", "Nd is calculated as trivalent, with its 4f electrons held in the core, so their moment and levels are left out. Its PAW file is pslibrary's, regenerated with an added f projector that was set by agreement with VASP.", "r²SCAN puts Cu's and Ag's filled d levels too high, so such a compound's gap is typically 0.6 to 1.1 eV too narrow, and can close."], "caution": "Some of these results are doubtful; see the notes after them.", "values": {"lines_allowed_by_symmetry": 21, "strongest_line_cm-1": 122, "strongest_line_percent_of_area": 28, "strongest_line_efficiency_1e-9_per_cm_per_sr": 690, "total_efficiency_1e-9_per_cm_per_sr": 2400, "lines": [{"frequency_cm-1": 56, "symmetry": "B1g", "area_percent_of_strongest": 22, "kinetic_energy_and_motion": "Rb 38%, Cu 34%, Nd 16%"}, {"frequency_cm-1": 68, "symmetry": "Ag", "area_percent_of_strongest": 31, "kinetic_energy_and_motion": "Rb 57%, Cu 26%"}, {"frequency_cm-1": 68, "symmetry": "B3g", "area_percent_of_strongest": 4, "kinetic_energy_and_motion": "Rb 91%"}, {"frequency_cm-1": 77, "symmetry": "B1g", "area_percent_of_strongest": 2, "kinetic_energy_and_motion": "Cu 45%, Nd 45%"}, {"frequency_cm-1": 77, "symmetry": "B2g", "area_percent_of_strongest": 4, "kinetic_energy_and_motion": "Nd 94%"}, {"frequency_cm-1": 84, "symmetry": "B1g", "area_percent_of_strongest": 2, "kinetic_energy_and_motion": "Rb 56%, Nd 32%"}, {"frequency_cm-1": 89, "symmetry": "B3g", "area_percent_of_strongest": 21, "kinetic_energy_and_motion": "Nd 83%"}, {"frequency_cm-1": 102, "symmetry": "Ag", "area_percent_of_strongest": 23, "kinetic_energy_and_motion": "Cu 56%, Rb 23%, Nd 18%"}, {"frequency_cm-1": 115, "symmetry": "B3g", "area_percent_of_strongest": 2, "kinetic_energy_and_motion": "Cu 90%"}, {"frequency_cm-1": 122, "symmetry": "Ag", "area_percent_of_strongest": 100, "kinetic_energy_and_motion": "Nd 80%"}, {"frequency_cm-1": 134, "symmetry": "B3g", "area_percent_of_strongest": 5, "kinetic_energy_and_motion": "Nd 82%, S 16%"}, {"frequency_cm-1": 138, "symmetry": "Ag", "area_percent_of_strongest": 3, "kinetic_energy_and_motion": "Nd 75%"}, {"frequency_cm-1": 200, "symmetry": "B1g", "area_percent_of_strongest": "<1", "kinetic_energy_and_motion": "S 87%; stretches Cu–S"}, {"frequency_cm-1": 220, "symmetry": "B2g", "area_percent_of_strongest": "<1", "kinetic_energy_and_motion": "S 94%"}, {"frequency_cm-1": 223, "symmetry": "Ag", "area_percent_of_strongest": 7, "kinetic_energy_and_motion": "S 80%; stretches Cu–S"}, {"frequency_cm-1": 230, "symmetry": "B1g", "area_percent_of_strongest": "<1", "kinetic_energy_and_motion": "S 95%"}, {"frequency_cm-1": 236, "symmetry": "B3g", "area_percent_of_strongest": 5, "kinetic_energy_and_motion": "S 83%, Nd 16%"}, {"frequency_cm-1": 250, "symmetry": "Ag", "area_percent_of_strongest": 64, "kinetic_energy_and_motion": "S 88%"}, {"frequency_cm-1": 280, "symmetry": "B3g", "area_percent_of_strongest": 4, "kinetic_energy_and_motion": "S 94%; stretches Cu–S"}, {"frequency_cm-1": 295, "symmetry": "Ag", "area_percent_of_strongest": 51, "kinetic_energy_and_motion": "S 98%; stretches Cu–S"}, {"frequency_cm-1": 316, "symmetry": "B3g", "area_percent_of_strongest": "<1", "kinetic_energy_and_motion": "S 93%"}], "optical_modes_by_where_symmetry_allows_them": {"Raman": "7Ag + 5B1g + 2B2g + 7B3g", "infrared": "8B1u + 8B2u + 5B3u", "neither Raman nor infrared": "3Au"}, "mean_electronic_permittivity": 5.89}, "structure": {"cell": {"a": 4.088, "b": 14.112, "c": 14.05}, "sites": [["Rb", "4c", 0, 0.1054, 0.25], ["Nd", "8f", 0, 0.3653, 0.0612], ["Cu", "4c", 0, 0.8347, 0.25], ["S", "4a", 0, 0, 0], ["S", "4c", 0, 0.4234, 0.25], ["S", "8f", 0, 0.2606, 0.6135]], "relaxed_in": "r²SCAN", "starting_structure": "a measured one from the Crystallography Open Database"}, "ground_state": {"method": "r²SCAN", "program": "our DFT code", "energy_above_hull_meV_per_atom": 0, "magnetic_order_without_4f_moments": "none"}, "notes_on_the_results": {"notes": ["In the vibration at 122 cm⁻¹, with the largest move of an atom taken as 0.1 Å, the first-order changes of length include +0.01 to +0.02 Å for Cu–S (2.34 to 2.40 Å long), −0.07 to +0.10 Å for Nd–S (2.78 to 2.92 Å long, and changing most at 2.87) and −0.11 to +0.02 Å for Rb–S (3.28 to 3.81 Å long, and changing most at 3.28).", "For the three strongest lines, the sites with at least 15% of the kinetic energy are: Nd (80%) in the Ag line at 122 cm⁻¹; S3 (84%) in the Ag line at 250 cm⁻¹; S3 (89%) in the Ag line at 295 cm⁻¹. An element's sites are numbered in the structure's order.", "With a least direct gap of only 1.18 eV in r²SCAN, the Raman strengths are rough, and in our test a gap of 1.2 eV gave ZnO the wrong strongest line. They grow fast as a gap narrows, so any error in the gap shows in them, and a laser of 2.33 eV that is near the real gap, or above it, gives other strengths, by resonance.", "A separate calculation of its harmonic spectrum, by frozen waves, found no imaginary mode at its own wavevectors."]}, "run_times": {"this_property": ["Our DFT code, r²SCAN DFPT Γ-point phonons, permittivity and Born charges with their ground state (16 atoms, 80 k-points, 320-point k-mesh for the field's response in a reduced basis): 20 min on 16 vCPUs (Intel Xeon).", "Our DFT code, r²SCAN DFPT Raman tensors and χ⁽²⁾ with their ground state, 2 runs (16 atoms): 41 min (192 k-points, 400-point k-mesh for the field's response in a reduced basis) and 52 min (24 k-points, 96-point k-mesh for the field's response in a reduced basis) on 16 vCPUs (Intel Xeon).", "Together these used 30 vCPU-hours."]}}